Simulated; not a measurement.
{"formula": "Pr2Te4O11", "space_group": "C2/c", "property": "an insulator's quasiparticle gap, as photoemission measures it", "method": {"name": "a repeat of G₀W₀, starting from the crystal as relaxed in r²SCAN", "program": "Our DFT code for the ground state", "settings": {"start": "r²SCAN"}, "as_run": ["VASP couldn't repeat G₀W₀ from r²SCAN. VASP has no PAW file for GW of Pr."], "the_first_calculation_in_general": "One step of many-body perturbation theory corrects a starting functional's band edges for screened exchange and correlation. Excitons, phonons and spin–orbit coupling, which usually lower absorption edges, are left out. Started from r²SCAN it averaged 0.1 eV above 24 simple solids' measured gaps, and started from HSE06 0.3, scattering by 0.2. From r²SCAN, shallow filled d levels left gaps too narrow, by 1.4 eV in CuCl and 0.5 in ZnO, probably partly because our basis is incomplete. Our DFT code calculates the quasiparticle levels. Our own scripts extrapolate them in plane waves and k-points, interpolate the corrections onto the crystal's denser bands, and for heavy atoms may estimate spin–orbit coupling from its effect in r²SCAN.", "caveats": ["Our PAW files hold the 4f electrons of Pr in the core, as those of a trivalent ion, so its 4f moments and levels are left out unless a method treats that shell by name."]}, "structure": {"cell": {"a": 12.756, "b": 5.283, "c": 16.475, "beta": 105.44}, "sites": [["Pr", "8f", 0.1178, 0.2449, 0.0375], ["Te", "8f", 0.1184, 0.2261, 0.7011], ["Te", "8f", 0.1319, 0.2205, 0.3727], ["O", "4e", 0, 0.6522, 0.25], ["O", "8f", 0.0255, 0.0953, 0.6008], ["O", "8f", 0.0734, 0.3765, 0.4531], ["O", "8f", 0.1456, 0.45, 0.1716], ["O", "8f", 0.2073, 0.0389, 0.9421], ["O", "8f", 0.2515, 0.4312, 0.3727]], "relaxed_in": "r²SCAN", "starting_structure": "a measured one from the Crystallography Open Database"}, "values": {}, "notes_on_the_results": {"notes": ["VASP couldn't repeat G₀W₀ from r²SCAN. VASP has no PAW file for GW of Pr."]}}